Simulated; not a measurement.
{"property": "core-level binding energies and their shifts (XPS)", "surface": "hydroxylated monoclinic ZrO₂(-111), with 4.5 bridging OH per nm²", "species": "What this step leaves on the surface.", "step": "First ligand exchange, on hydroxylated monoclinic ZrO₂(-111), with 4.5 bridging OH per nm²: SiCl₄ binds at O–H and loses Cl as HCl", "equation": "O–H* + SiCl₄ → O–SiCl₃* + HCl", "notation": "A star marks what is bound to the surface.", "molecules": ["SiCl₄, silicon tetrachloride", "HCl, hydrogen chloride"], "structure_from": "r²SCAN+rVV10 in our DFT code relaxed it, after a search with a learned potential. Nothing here shows that the step occurs, and the product may have lower forms.", "series": ["Core levels after a step on several surfaces: SiCl₄ binds at X–H and loses Cl as HCl, changing the surface", "Core levels after a step on hydroxylated monoclinic ZrO₂(-111), with 4.5 bridging OH per nm²: MCl₄ binds at O–H and loses Cl as HCl, changing the central atom M", "Core levels after a step on hydroxylated monoclinic ZrO₂(-111), with 4.5 bridging OH per nm²: a precursor of Si binds at O–H and loses Cl as HCl, changing the rest of the precursor"], "slab": "The slab was cut from the bulk crystal, with 3 trilayers, of which the lowest is held. Water was split on it, at places that were sought with the learned potential PET-MAD and ranked in r²SCAN+rVV10. Its back has the same ending, which is held too. Here its cell has 78 O, 36 Zr, 11 H, Si and 3 Cl in all, on 1.33 nm², which makes 0.75 of the added species per nm². Every OH bridges two Zr, whereas half of those on the like face of HfO₂ are terminal, so the two differ in their sites as well as their cation.", "definition": "A binding energy is the energy that takes one electron out of that atom's core shell, with the other electrons relaxed and the nuclei held, as in the main line of an X-ray photoelectron spectrum (XPS). It counts from the clean face's vacuum level, with the substrate's own lines held where they are on the clean face, as spectra are aligned in practice. A measured spectrum counts from the sample's Fermi level, and so lies several eV lower, so it's the distances between the lines here, the substrate's included, that compare with one. A shift is this line less the other, so that a positive one is a higher binding energy. Its initial-state part is the change in the depth of the shell's Kohn–Sham level without a hole, and its final-state part is the rest, which is negative where the hole is better screened. Satellites, multiplets and vibrations are left out.", "method": "Plane-wave PAW DFT in VASP 6.6.1, in r²SCAN, HSE06 and PBEsol, all on that one structure, with a cutoff of 450 eV, real-space projectors, Gaussian smearing of 0.05 eV, the Γ point, and the Coulomb kernel cut off across the vacuum. The PAW files are O, Zr_sv, H, Si_GW and Cl_GW. Each energy is the difference of two self-consistent total energies, with and without the hole (ΔSCF). The hole is spherical and has no spin, and the rest of the core is frozen. The runs have no spin. The electron leaves the slab. Our own classical correction turns the thin slab, with a hole in every cell, into a thick solid with one hole. It treats the hole as a charge in a layered dielectric (after Komsa and Pasquarello, Phys. Rev. Lett. 110, 095505, 2013), whose permittivity is the slab's own answer to a field in r²SCAN. With a hole the bands' fillings are held, with few or no empty bands, so VASP's warnings of too few bands and of their order are expected. The energy is minimised until a step gains under 3 meV, or for at most 16 steps (twice, if those still gain over 30), in PBEsol from the ground state's orbitals, and then in each other functional from the last one's. That aims at the state which grows out of the ground state, though where the hole pulls an empty level down, electrons can drift into it. Charges are Bader's, from critic2, and count the hole's own. They're only a rough guide to a shift, since a hole makes its atom's basin swell, and the border between two atoms of one element moves easily. So a species' gain of Bader electrons overstates what the hole draws from the slab, most of all where its atom is bonded to the surface. A bond here is a distance within about 0.4 Å of the sum of two covalent radii. For H that is 0.3 Å, so a line's fragment may be named without an H that bridges to the surface.", "scale": "The calculation gives only differences, so each functional is made to match one measured line of each element, which no shift depends on: Si 2p3/2 at 107.1 eV in SiH4 gas (our estimate from the 107.3 eV that Ozaki et al., 2016 give for Si 2p, which we take for the doublet's centre); Cl 2p3/2 at 207.39 eV in HCl gas (as given by Beach, 1985); Zr 3d5/2 at 178.8 eV from the Fermi level in zirconium (as given by the X-Ray Data Booklet), with HSE06 made to match r²SCAN on ZrCl4 gas instead; O 1s at 539.9 eV in H2O gas (as given by Ozaki et al., 2016). ", "known_errors": "Our lab check was on OH, water and small molecules on oxides, half of them on TiO₂. r²SCAN missed 14 measured shifts between two lines of one element in one sample by 0.30 eV on average, or 11% of their mean size (HSE06 by 0.31 eV and PBEsol by 0.29 eV), and by 1.1 at most, and had the right sign in 14 of the 14 of 0.2 eV or more. It missed 4 distances between lines of unlike elements by 0.34 eV on average, or 0.16% (HSE06 by 0.26 eV and PBEsol by 0.53 eV), and by 0.5 at most. That met our own marks. It had no case like this one, with such a species on this sort of substrate, so these values' errors may be larger. A transition metal's own line in a compound is less sure: r²SCAN missed 6 measured shifts of Ti, Cr, Fe and Co between gases by 0.45 eV on average, or 18% (HSE06 by 0.30 eV). The scale of Zr is set in a metallic crystal, and carries over to other materials less well. On such scales r²SCAN's binding energies of gases were off from measurements by -0.1 to +0.1 eV for Sn, -1.2 to -0.3 eV for Ti, -1.1 to -0.3 eV for Cr, +0.3 to +0.4 eV for Fe and +0.2 to +0.9 eV for Co (at most 0.3%), and no other element was tested. A distance between such a line and another element's has that error too, and shifts between like compounds should be surer. On the molecules by which we chose the PAW files, r²SCAN's shifts differed on average from those of all-electron PySCF, whose whole core relaxes, by 0.18 eV for Si (7%; 6 molecules; 0.11 eV in the final-state part alone), 0.09 eV for Cl (3%; 7 molecules; 0.03 eV in the final-state part alone), 0.05 eV for Zr (2%; 4 molecules; 0.05 eV in the final-state part alone) and 0.03 eV for O (2%; 8 molecules; 0.05 eV in the final-state part alone). In tests on a few insulators and semiconductors, a line moved by 0.03 eV on average and 0.16 at most with the holes twice as far apart, at the same coverage (21 holes, in PBEsol); by 0.03 eV on average and 0.10 at most with a thicker slab (9 holes, in PBEsol); by 0.01 eV on average and 0.08 at most with a finer k-mesh (15 holes, in PBEsol); by 0.03 eV on average and 0.13 at most with a cutoff of 600 eV and exact projectors (9 holes, in r²SCAN). Between our thin slabs of one compound, the distance of the substrate's own lines from each other varies by up to about 0.4 eV (0.7 in SrTiO₃). No shift of a surface species from a free molecule was checked against measurements, and such a one also has the error of the face's vacuum level. The lines are for this coverage, and include the field of the species in the other cells. In three PBEsol tests outside metals, a quarter of the coverage moved a line by 0.14 to 0.37 eV, or 14 to 27% of the species' change to the vacuum level. A line also depends on its structure: bonds 0.02 Å shorter moved one molecule's Hf 4f by 0.22 eV.", "substrate": {"about": "Its own lines are of a hole on one atom near the clean slab's middle, which is only 5 Å under its outermost atoms, moved by their initial-state shifts to the mean of that element's atoms there.", "binding_energy_eV": {"Zr 3d5/2": {"r²SCAN": 186.1, "HSE06": 186.12, "PBEsol": 185.78}, "O 1s": {"r²SCAN": 534.66, "HSE06": 534.63, "PBEsol": 534.83}}, "standard_deviation_of_those_atoms'_levels_in_r²SCAN_eV": {"Zr": 0.05, "O": 0.22}, "electronic_permittivity_in_the_slab's_middle_in_r²SCAN": 4.9, "change_of_the_vacuum_level_from_the_clean_face's_in_r²SCAN_eV": 0.38}, "lines": [{"line": "Si 2p3/2", "atom": "Si1", "which_is": "Si in Cl3Si, bonded to 3 Cl, and to O of the surface", "atoms_like_it_with_itself": 1, "bond_lengths_ang": {"Cl": [2.03, 2.08, 2.09], "surface O": [1.57]}, "height_over_the_clean_face's_outermost_heavy_atom_ang": 1.5, "binding_energy_eV": {"r²SCAN": 108.01, "HSE06": 108.1, "PBEsol": 107.78}, "shifts": [{"from": "free SiCl4's Si bonded to 4 Cl", "eV": {"r²SCAN": -2.19, "HSE06": -2.17, "PBEsol": -2.21}, "initial-state_part_in_r²SCAN_eV": -1.11, "final-state_part_in_r²SCAN_eV": -1.08}], "in_r²SCAN": {"bader_charge_without_and_with_the_hole_e": [2.98, 2.6], "species'_gain_of_bader_electrons_with_the_hole": 0.34, "correction_for_the_hole's_images_already_included_eV": 2.7}}, {"line": "Cl 2p3/2", "atom": "Cl2", "which_is": "Cl in Cl3Si, bonded to Si, and to Zr of the surface", "atoms_like_it_with_itself": 2, "bond_lengths_ang": {"Si": [2.08], "surface Zr": [3.02]}, "height_over_the_clean_face's_outermost_heavy_atom_ang": 1.4, "binding_energy_eV": {"r²SCAN": 205.07, "HSE06": 205.08, "PBEsol": 204.99}, "shifts": [{"from": "free SiCl4's Cl bonded to Si", "eV": {"r²SCAN": -1.65, "HSE06": -1.64, "PBEsol": -1.7}, "initial-state_part_in_r²SCAN_eV": -0.33, "final-state_part_in_r²SCAN_eV": -1.32}], "in_r²SCAN": {"bader_charge_without_and_with_the_hole_e": [-0.75, -0.01], "species'_gain_of_bader_electrons_with_the_hole": 0.16, "range_of_the_like_atoms'_initial-state_shifts_from_this_one_eV": [0.0, 0.1], "correction_for_the_hole's_images_already_included_eV": 2.68}}, {"line": "Cl 2p3/2", "atom": "Cl3", "which_is": "Cl in Cl3Si, bonded to Si", "atoms_like_it_with_itself": 1, "bond_lengths_ang": {"Si": [2.03]}, "height_over_the_clean_face's_outermost_heavy_atom_ang": 3.4, "binding_energy_eV": {"r²SCAN": 205.04, "HSE06": 205.06, "PBEsol": 205.0}, "shifts": [{"from": "free SiCl4's Cl bonded to Si", "eV": {"r²SCAN": -1.67, "HSE06": -1.66, "PBEsol": -1.69}, "initial-state_part_in_r²SCAN_eV": -0.72, "final-state_part_in_r²SCAN_eV": -0.95}], "in_r²SCAN": {"bader_charge_without_and_with_the_hole_e": [-0.74, 0.04], "species'_gain_of_bader_electrons_with_the_hole": 0.14, "correction_for_the_hole's_images_already_included_eV": 2.92}}, {"line": "Zr 3d5/2", "atom": "Zr4", "which_is": "surface Zr bonded to 6 O, and to Cl of the species", "atoms_like_it_with_itself": 2, "bond_lengths_ang": {"O": [2.0, 2.08, 2.1, 2.15, 2.2, 2.28], "species Cl": [3.02]}, "height_over_the_clean_face's_outermost_heavy_atom_ang": -1.6, "binding_energy_eV": {"r²SCAN": 186.09, "HSE06": 186.12, "PBEsol": 185.78}, "shifts": [{"from": "the substrate's own line", "eV": {"r²SCAN": -0.01, "HSE06": -0.01, "PBEsol": -0.01}, "initial-state_part_in_r²SCAN_eV": -0.07, "final-state_part_in_r²SCAN_eV": 0.06}], "in_r²SCAN": {"bader_charge_without_and_with_the_hole_e": [2.63, 2.68], "range_of_the_like_atoms'_initial-state_shifts_from_this_one_eV": [0.0, 0.34], "correction_for_the_hole's_images_already_included_eV": 2.26}}, {"line": "O 1s", "atom": "O5", "which_is": "surface O bonded to Zr, and to Si of the species", "atoms_like_it_with_itself": 1, "bond_lengths_ang": {"Zr": [2.15], "species Si": [1.57]}, "hydrogen_bonds": ["accepted from O, 2.08 Å from the H"], "height_over_the_clean_face's_outermost_heavy_atom_ang": 0.4, "binding_energy_eV": {"r²SCAN": 535.58, "HSE06": 535.56, "PBEsol": 535.66}, "shifts": [{"from": "the substrate's own line", "eV": {"r²SCAN": 0.92, "HSE06": 0.92, "PBEsol": 0.83}, "initial-state_part_in_r²SCAN_eV": 0.16, "final-state_part_in_r²SCAN_eV": 0.76}], "in_r²SCAN": {"bader_charge_without_and_with_the_hole_e": [-1.5, -0.87], "correction_for_the_hole's_images_already_included_eV": 2.55}}], "agreement_of_the_functionals": {"shifts_whose_sign_they_agree_on": 4, "shifts_whose_sign_they_disagree_on": 0, "other_shifts_within_0.1_eV_of_zero_in_one_or_more": 1, "their_mean_span": "0.05 eV, or 4% of the shifts' mean size"}, "clean_face's_top_atoms'_binding_energies_in_r²SCAN_eV": ["O bonded to H and 2 Zr, 0.0 Å deep: 535.68", "O bonded to H and 2 Zr, 0.3 Å deep: 536.22", "Zr bonded to 7 O, 1.2 Å deep: 186.55", "O bonded to 3 Zr, 1.2 Å deep: 534.07", "Zr bonded to 6 O, 1.7 Å deep: 185.88", "O bonded to 4 Zr, 2.6 Å deep: 534.58", "Zr bonded to 7 O, 2.0 Å deep: 186.24", "O bonded to 3 Zr, 1.8 Å deep: 534.34", "O bonded to 3 Zr, 2.8 Å deep: 534.17"], "structure": {"about": "In Å, with z along the outward normal. The atoms with lines are numbered, and the rest of the species and the slab's nearest atoms follow.", "cell_ang": [[11.97, 0.0, 0.0], [-4.981, 11.115, 0.0], [0.0, 0.0, 24.0]], "atoms": ["Si1 0.00 0.00 0.00", "Cl2 1.44 -1.49 -0.09", "Cl3 -0.76 -0.16 1.88", "Zr4 1.45 -1.91 -3.08", "O5 -1.13 -0.07 -1.09", "Cl 0.99 1.84 0.01", "O 1.42 -2.31 -5.04", "O 3.43 -1.31 -3.26", "H -2.19 -1.85 -1.34", "O 0.18 -3.44 -2.42", "Zr -1.10 0.49 -3.17", "O 1.02 0.16 -2.64", "O 2.67 -3.70 -2.71", "O -0.66 -1.46 -3.83", "O -3.08 -0.10 -2.99", "Zr 1.96 2.06 -2.82", "O -2.71 -2.55 -1.76", "O 0.87 3.89 -2.41", "O -2.17 2.32 -2.91", "O 3.63 1.04 -1.79", "H 4.12 1.59 -1.18", "Zr 4.60 -3.14 -3.17", "Zr -0.35 -1.36 -5.93", "Zr -1.63 -3.44 -3.48", "Zr 1.16 -5.35 -2.72"]}, "run_times": ["the ground state of a slab in VASP, in PBEsol and then r²SCAN and then HSE06, with its answer to a field (129 atoms): 2,616 s on 16 vCPUs (AMD EPYC).", "a core hole of a slab in VASP, in PBEsol and then r²SCAN and then HSE06, 5 runs (129 atoms): 1,969 to 2,836 s each on 16 vCPUs (AMD EPYC, Intel Xeon)."]}